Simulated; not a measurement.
{"formula": "Cs3(AsF6)F", "space_group": "P4/mbm", "property": "band gap", "method": {"name": "HSE06, without phonons or spin–orbit coupling", "program": "dft", "known_error": "We have no test on such magnets, and in our tests on 44 magnetic insulators of 3d metals HSE06 missed the measured gap by 0.7 eV on average."}, "notes": ["The remaining notes are on the crystal's structure and ground state.", "r²SCAN can choose the wrong magnetic order, or give one to a crystal that really has none."], "structure": {"cell": {"a": 8.441, "c": 6.333}, "sites": [["Cs", "2a", 0, 0, 0], ["Cs", "4h", 0.1911, 0.6911, 0.5], ["As", "2d", 0, 0.5, 0], ["F", "2b", 0, 0, 0.5], ["F", "4g", 0.1585, 0.6585, 0], ["F", "8k", 0.3889, 0.8889, 0.2141]], "relaxed_in": "r²SCAN", "starting_structure": "a calculated one from the Alexandria database"}, "values": {"band_gap_eV": 1.83, "gap_type": "indirect", "valence_top_at": "A", "conduction_bottom_at": "Γ", "least_direct_gap_eV": 1.91, "least_direct_gap_at": "X", "sizes_of_the_largest_moments_within_atomic_spheres_μB": {"As": 0.21, "F": 0.11}}, "ground_state": {"method": "r²SCAN", "program": "dft", "energy_above_hull_meV_per_atom": 67, "band_gap_eV": 0.89, "magnetic_order": "antiferromagnetic"}, "run_times": {"this_property": ["HSE06 single point (22 atoms, 16 k-points, spin-polarised): 31 s on 16 vCPUs (Intel Xeon)."]}}